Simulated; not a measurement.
{"formula": "NiMn3Cr8S16", "space_group": "R3m", "property": "refractive index and optical absorption", "method": {"name": "r²SCAN by independent particles, moved to HSE06's gap, without excitons, local fields, phonons or spin–orbit coupling", "program": "dft", "known_error": "We have no test on magnets, and in our tests on 54 other crystals with direct gaps over 1.2 eV, it missed the refractive index measured below the gap by 3% on average."}, "notes": ["HSE06 can open a false gap in a magnetic chalcogenide, pnictide or intermetallic compound of V, Cr, Fe, Co or Ni that is really a metal, or make a real gap far too wide: in one of our tests three times the measured one.", "The onsets share the error of HSE06's gap. In our tests on 44 magnetic insulators of 3d metals, HSE06 missed the measured gap, mostly an edge of absorption, by 0.7 eV on average, and was usually too wide.", "Coordinates of k are in the reciprocal axes of the conventional cell.", "The remaining notes are on the crystal's structure and ground state.", "r²SCAN's large moments can open a gap in a chalcogenide or pnictide of Fe, Co or Ni that is really a metal, as FeSe is, though a real gap may also be over twice as wide.", "r²SCAN can choose the wrong magnetic order, or give one to a crystal that really has none."], "caution": "Some of these results are doubtful; see the notes after them.", "structure": {"cell": {"a": 7.082, "c": 35.065}, "sites": [["Ni", "3a", 0, 0, -0.0015], ["Mn", "3a", 0, 0, 0.1247], ["Mn", "3a", 0, 0, 0.4986], ["Mn", "3a", 0, 0, 0.6249], ["Cr", "3a", 0, 0, 0.3122], ["Cr", "3a", 0, 0, 0.8121], ["Cr", "9b", 0.1655, 0.8345, 0.8954], ["Cr", "9b", 0.1659, 0.8341, 0.3946], ["S", "3a", 0, 0, 0.1927], ["S", "3a", 0, 0, 0.4308], ["S", "3a", 0, 0, 0.6922], ["S", "3a", 0, 0, 0.933], ["S", "9b", 0.152, 0.848, 0.2685], ["S", "9b", 0.1519, 0.8481, 0.7683], ["S", "9b", 0.1759, 0.8241, 0.0219], ["S", "9b", 0.1811, 0.8189, 0.5222]], "relaxed_in": "r²SCAN", "starting_structure": "a guess, made by putting other elements into another crystal's structure, and relaxing or resizing it with learned potentials"}, "values": {"refractive_index_at_long_wavelengths": 2.87, "electronic_permittivity": 8.26, "refractive_index_at_589_nm": 3.13, "refractive_index_at_589_nm_by_polarisation": {"across c": 2.99, "along c": 3.45}, "birefringence_at_long_wavelengths": 0.055, "birefringence_at_589_nm": 0.463, "abbe_number": null, "onset_of_direct_absorption_at_1_per_μm_eV": 1.73, "onset_above_band_gap_eV": 0.22, "onset_of_direct_absorption_at_10_per_μm_eV": 2.0, "direct_absorption_at_589_nm_per_μm": 23, "efficiency_of_an_ideal_solar_cell_0.5_μm_thick_by_direct_absorption_percent": 23.7}, "ground_state": {"method": "r²SCAN", "program": "dft", "energy_above_hull_meV_per_atom": 4, "magnetic_order": "ferrimagnetic"}, "notes_on_the_results": {"notes": ["Every transition is moved up by 1.16 eV, which makes the least direct gap 1.73 eV, as in HSE06. The band gap in HSE06 is 1.51 eV, and without phonons nothing is absorbed between the two. The calculated cell is nearly 2 copies of a smaller one, whose bands it folds together, so the least direct gap here may be an indirect gap of that smaller cell.", "The transition across r²SCAN's least direct gap, at a point near k = (0, 0.26, 0.21) in this cell's folded zone, is forbidden or nearly so: its Kane energy 2|p|²/m is under 0.01 eV. The first transition at that point whose mean Kane energy is 1 eV or more lies 2.12 eV higher.", "The polarisations' onsets lie close together: their spread, from where one reaches 1 per μm to where all do, is 0.01 eV.", "Up to 9 eV, the mean ε₂, smoothed by 0.1 eV, has peaks of 5.4 at 2.1 eV, 9.0 at 4.0 eV, 9.2 at 4.4 eV and 8.6 at 5.8 eV.", "Light of 589 nm lies above the direct gap, so the index there is the real part of a complex one, which we haven't tested and which can change fast with the wavelength. The mean index doesn't rise from 656 nm to 486, where it is 3.46 and 3.09, so it has no Abbe number.", "Sunlight (AM1.5G) offers 28.6 mA/cm² above the band gap of 1.51 eV, of which a film 500 nm thick on a mirror, with no reflection at its front, absorbs 21.4 by direct transitions. With only the radiative loss of a perfect absorber with that gap, a film's efficiency would be 23.7%. That is as uncertain as the absorption near the edge.", "The shift exceeds the gap that it corrects, so the strength of the absorption near the edge is uncertain. Where that absorption is strong, the index is uncertain too, even at long wavelengths. In a magnet one shift for all transitions is crude, and those within an ion's own shell, which colour many such crystals, are missing."]}, "run_times": {"this_property": ["HSE06 single point with band energies (28 atoms, 16 k-points, bands at 4 k-points, spin-polarised): 2.7 min on 16 vCPUs (AMD EPYC).", "r²SCAN single point with independent-particle optics (28 atoms, 98 k-points, 309 bands, k·p interpolation between the k-points, spin-polarised): 2.7 min on 16 vCPUs (AMD EPYC).", "r²SCAN single point with independent-particle optics (28 atoms, 98 k-points, 1 k-point for the optics, 98 empty bands, spin-polarised): 2.1 min on 16 vCPUs (AMD EPYC).", "Together these used 2.0 vCPU-hours."]}}